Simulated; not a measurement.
{"material": "amorphous B₀.₉La₀.₁O₁.₅ on GaN", "family": "amorphous insulators on GaN and silicon carbide", "design": {"channel": "GaN", "host": "B", "guest": "La", "share": 0.1, "nitrogen": 0}, "what": "one periodic stack of amorphous B₀.₉La₀.₁O₁.₅ and GaN(0001), with two interfaces", "formula": "Ga120La5B47H18N120O87", "method": "Quenched from the melt with the learned potential PET-MAD, and partly relaxed in r²SCAN with the channel's inner planes held. The barriers use this stack's line-up, HSE06 edges for the channel, and dielectric-dependent PBE0 edges for the vibrating glass. The channel is two mirrored halves, whose backs are capped with hydrogen and face each other across a gap.", "check_against_measurements": {"summary": "Barriers for holes were compared with 18 photoemission values from three groups, mostly of simple oxides on GaN. A change of insulator within one group's values was 0.63 eV off, against 1.03 eV for predicting no change, but among the metal oxides alone it was hardly better than predicting no change. Barriers for electrons failed the same check (1.6 eV off, no better than no change), and oxynitrides, the interface's own dipole and the other properties are unchecked.", "properties": {"barrier for holes": {"bar": "missed, with an error in a change of 0.63 eV, where 0.5 was allowed and predicting no change gives 1.03", "least_change_taken_as_resolved": "0.65 eV"}}, "failed": {"barrier for electrons": "an error in a change of 1.63 eV, against a bar of 0.50 and 1.60 for predicting no change"}}, "known_limit": "Against 12 measured cases on GaN and SiC, ten of this method's conduction edges were within about 0.8 eV, as often high as low. MgO's was about 3 eV too low, and that of an oxide of Al and Ti 1.5 eV too high. So a change in the barrier for electrons between insulators was no better than predicting none.", "caveats": ["By our own rule, a cell is partly crystallised if its cations' strongest Bragg peak is over half a perfect crystal's. Glassy ones have 0.15 to 0.4 of it, and some lie between.", "The hybrid's gaps of these glasses can miss those of real films by about 2 eV either way. Silica's is 9.9 eV against a measured 8.9 (Afanas'ev and Stesmans, 2000), and MgO's barriers on GaN are 2.3 eV for holes and 0.1 for electrons, against a measured 1.2 and 2.8 (Supardan and colleagues, 2019)."], "quench_ps": 13.8, "partly_crystallised": false, "strongest_bragg_peak_of_the_cations": 0.116, "barriers_ev": {"electrons": 4.307, "holes": 1.251}, "r2scan_gap_at_one_k_point_ev": 1.687, "largest_force_left_ev_angstrom": 0.082, "structure_from_learned_potential": {"lattice_angstrom": [[9.567, 5.524, 0.0], [-9.567, 5.524, 0.0], [0.0, 0.0, 46.913]], "sites_fractional": [["Ga", 0.9973, 0.4976, 0.5977], ["Ga", 0.1629, 0.8338, 0.598], ["Ga", 0.9949, 0.9994, 0.5973], ["Ga", 0.1604, 0.3358, 0.5948], ["Ga", 0.3367, 0.6715, 0.5979], ["Ga", 0.3344, 0.166, 0.5964], ["Ga", 0.4843, 0.4906, 0.5988], ["Ga", 0.6648, 0.8337, 0.5966], ["Ga", 0.4933, 0.9951, 0.5978], ["Ga", 0.6645, 0.3324, 0.5975], ["Ga", 0.8239, 0.664, 0.6027], ["Ga", 0.8279, 0.1639, 0.5966], ["N", 0.1657, 0.6672, 0.5855], ["N", 0.3284, 0.9968, 0.5835], ["N", 0.1648, 0.1673, 0.5852], ["N", 0.3283, 0.5021, 0.5832], ["N", 0.5009, 0.8348, 0.5829], ["N", 0.4996, 0.3346, 0.5841], ["N", 0.6565, 0.6597, 0.5863], ["N", 0.8311, 0.9986, 0.5822], ["N", 0.6604, 0.164, 0.5847], ["N", 0.8313, 0.5025, 0.5859], ["N", 0.9926, 0.8298, 0.5857], ["N", 0.9922, 0.3299, 0.5828], ["Ga", 0.1671, 0.6669, 0.5432], ["Ga", 0.3328, 0.999, 0.5424], ["Ga", 0.1662, 0.1662, 0.5427], ["Ga", 0.3339, 0.5013, 0.5421], ["Ga", 0.5005, 0.8337, 0.5421], ["Ga", 0.5005, 0.3342, 0.5426], ["Ga", 0.6657, 0.6654, 0.5438], ["Ga", 0.833, 0.9998, 0.5418], ["Ga", 0.6656, 0.166, 0.5428], ["Ga", 0.8332, 0.5012, 0.5436], ["Ga", 0.9983, 0.8321, 0.5435], ["Ga", 0.9985, 0.3328, 0.5418], ["N", 0.0, 0.5, 0.5291], ["N", 0.1667, 0.8333, 0.5291], ["N", 0.0, 0.0, 0.5291], ["N", 0.1667, 0.3333, 0.5291], ["N", 0.3333, 0.6667, 0.5291], ["N", 0.3333, 0.1667, 0.5291], ["N", 0.5, 0.5, 0.5291], ["N", 0.6667, 0.8333, 0.5291], ["N", 0.5, 0.0, 0.5291], ["N", 0.6667, 0.3333, 0.5291], ["N", 0.8333, 0.6667, 0.5291], ["N", 0.8333, 0.1667, 0.5291], ["Ga", 0.0, 0.5, 0.4874], ["Ga", 0.1667, 0.8333, 0.4874], ["Ga", 0.0, 0.0, 0.4874], ["Ga", 0.1667, 0.3333, 0.4874], ["Ga", 0.3333, 0.6667, 0.4874], ["Ga", 0.3333, 0.1667, 0.4874], ["Ga", 0.5, 0.5, 0.4874], ["Ga", 0.6667, 0.8333, 0.4874], ["Ga", 0.5, 0.0, 0.4874], ["Ga", 0.6667, 0.3333, 0.4874], ["Ga", 0.8333, 0.6667, 0.4874], ["Ga", 0.8333, 0.1667, 0.4874], ["N", 0.1667, 0.6667, 0.4737], ["N", 0.3333, 1.0, 0.4737], ["N", 0.1667, 0.1667, 0.4737], ["N", 0.3333, 0.5, 0.4737], ["N", 0.5, 0.8333, 0.4737], ["N", 0.5, 0.3333, 0.4737], ["N", 0.6667, 0.6667, 0.4737], ["N", 0.8333, 1.0, 0.4737], ["N", 0.6667, 0.1667, 0.4737], ["N", 0.8333, 0.5, 0.4737], ["N", 0.0, 0.8333, 0.4737], ["N", 1.0, 0.3333, 0.4737], ["Ga", 0.1667, 0.6667, 0.432], ["Ga", 0.3333, 1.0, 0.432], ["Ga", 0.1667, 0.1667, 0.432], ["Ga", 0.3333, 0.5, 0.432], ["Ga", 0.5, 0.8333, 0.432], ["Ga", 0.5, 0.3333, 0.432], ["Ga", 0.6667, 0.6667, 0.432], ["Ga", 0.8333, 1.0, 0.432], ["Ga", 0.6667, 0.1667, 0.432], ["Ga", 0.8333, 0.5, 0.432], ["Ga", 0.0, 0.8333, 0.432], ["Ga", 1.0, 0.3333, 0.432], ["N", 0.0, 0.5, 0.4184], ["N", 0.1667, 0.8333, 0.4184], ["N", 0.0, 0.0, 0.4184], ["N", 0.1667, 0.3333, 0.4184], ["N", 0.3333, 0.6667, 0.4184], ["N", 0.3333, 0.1667, 0.4184], ["N", 0.5, 0.5, 0.4184], ["N", 0.6667, 0.8333, 0.4184], ["N", 0.5, 0.0, 0.4184], ["N", 0.6667, 0.3333, 0.4184], ["N", 0.8333, 0.6667, 0.4184], ["N", 0.8333, 0.1667, 0.4184], ["Ga", 0.0, 0.5, 0.3766], ["Ga", 0.1667, 0.8333, 0.3766], ["Ga", 0.0, 0.0, 0.3766], ["Ga", 0.1667, 0.3333, 0.3766], ["Ga", 0.3333, 0.6667, 0.3766], ["Ga", 0.3333, 0.1667, 0.3766], ["Ga", 0.5, 0.5, 0.3766], ["Ga", 0.6667, 0.8333, 0.3766], ["Ga", 0.5, 0.0, 0.3766], ["Ga", 0.6667, 0.3333, 0.3766], ["Ga", 0.8333, 0.6667, 0.3766], ["Ga", 0.8333, 0.1667, 0.3766], ["N", 0.1667, 0.6667, 0.363], ["N", 0.3333, 1.0, 0.363], ["N", 0.1667, 0.1667, 0.363], ["N", 0.3333, 0.5, 0.363], ["N", 0.5, 0.8333, 0.363], ["N", 0.5, 0.3333, 0.363], ["N", 0.6667, 0.6667, 0.363], ["N", 0.8333, 1.0, 0.363], ["N", 0.6667, 0.1667, 0.363], ["N", 0.8333, 0.5, 0.363], ["N", 0.0, 0.8333, 0.363], ["N", 1.0, 0.3333, 0.363], ["H", 0.3333, 1.0, 0.3412], ["H", 0.1667, 0.1667, 0.3412], ["H", 0.3333, 0.5, 0.3412], ["H", 0.5, 0.8333, 0.3412], ["H", 0.6667, 0.6667, 0.3412], ["H", 0.6667, 0.1667, 0.3412], ["H", 0.8333, 0.5, 0.3412], ["H", 0.0, 0.8333, 0.3412], ["H", 1.0, 0.3333, 0.3412], ["Ga", 0.9978, 0.4924, 0.9986], ["Ga", 0.1649, 0.8397, 0.9993], ["Ga", 0.9973, 0.9945, 0.9991], ["Ga", 0.1637, 0.3312, 0.0067], ["Ga", 0.3323, 0.6681, 0.0054], ["Ga", 0.3364, 0.1642, 0.0042], ["Ga", 0.492, 0.4823, 0.9985], ["Ga", 0.6674, 0.8272, 0.999], ["Ga", 0.4931, 0.9986, 0.9996], ["Ga", 0.6669, 0.3291, 0.0], ["Ga", 0.8316, 0.6608, 0.9993], ["Ga", 0.8315, 0.1647, 0.0006], ["N", 0.1639, 0.668, 0.0115], ["N", 0.3286, 0.9953, 0.0161], ["N", 0.1656, 0.1646, 0.0137], ["N", 0.3329, 0.5002, 0.0132], ["N", 0.5013, 0.833, 0.0127], ["N", 0.5024, 0.3299, 0.0157], ["N", 0.6588, 0.6541, 0.0122], ["N", 0.8322, 0.9967, 0.0129], ["N", 0.6625, 0.1603, 0.0135], ["N", 0.8356, 0.4955, 0.0134], ["N", 0.9957, 0.8289, 0.014], ["N", 0.9989, 0.3301, 0.016], ["Ga", 0.1643, 0.6671, 0.0551], ["Ga", 0.3329, 0.9987, 0.0564], ["Ga", 0.1659, 0.1644, 0.0561], ["Ga", 0.3352, 0.5004, 0.0564], ["Ga", 0.5024, 0.8355, 0.0554], ["Ga", 0.5016, 0.3338, 0.0562], ["Ga", 0.6661, 0.6646, 0.0544], ["Ga", 0.8336, 0.9998, 0.0547], ["Ga", 0.6659, 0.1663, 0.055], ["Ga", 0.8334, 0.4994, 0.0549], ["Ga", 0.9993, 0.8325, 0.0551], ["Ga", 0.9983, 0.333, 0.0567], ["N", 0.0, 0.5, 0.069], ["N", 0.1667, 0.8333, 0.069], ["N", 0.0, 0.0, 0.069], ["N", 0.1667, 0.3333, 0.069], ["N", 0.3333, 0.6667, 0.069], ["N", 0.3333, 0.1667, 0.069], ["N", 0.5, 0.5, 0.069], ["N", 0.6667, 0.8333, 0.069], ["N", 0.5, 0.0, 0.069], ["N", 0.6667, 0.3333, 0.069], ["N", 0.8333, 0.6667, 0.069], ["N", 0.8333, 0.1667, 0.069], ["Ga", 0.0, 0.5, 0.1107], ["Ga", 0.1667, 0.8333, 0.1107], ["Ga", 0.0, 0.0, 0.1107], ["Ga", 0.1667, 0.3333, 0.1107], ["Ga", 0.3333, 0.6667, 0.1107], ["Ga", 0.3333, 0.1667, 0.1107], ["Ga", 0.5, 0.5, 0.1107], ["Ga", 0.6667, 0.8333, 0.1107], ["Ga", 0.5, 0.0, 0.1107], ["Ga", 0.6667, 0.3333, 0.1107], ["Ga", 0.8333, 0.6667, 0.1107], ["Ga", 0.8333, 0.1667, 0.1107], ["N", 0.1667, 0.6667, 0.1244], ["N", 0.3333, 1.0, 0.1244], ["N", 0.1667, 0.1667, 0.1244], ["N", 0.3333, 0.5, 0.1244], ["N", 0.5, 0.8333, 0.1244], ["N", 0.5, 0.3333, 0.1244], ["N", 0.6667, 0.6667, 0.1244], ["N", 0.8333, 1.0, 0.1244], ["N", 0.6667, 0.1667, 0.1244], ["N", 0.8333, 0.5, 0.1244], ["N", 0.0, 0.8333, 0.1244], ["N", 1.0, 0.3333, 0.1244], ["Ga", 0.1667, 0.6667, 0.1661], ["Ga", 0.3333, 1.0, 0.1661], ["Ga", 0.1667, 0.1667, 0.1661], ["Ga", 0.3333, 0.5, 0.1661], ["Ga", 0.5, 0.8333, 0.1661], ["Ga", 0.5, 0.3333, 0.1661], ["Ga", 0.6667, 0.6667, 0.1661], ["Ga", 0.8333, 1.0, 0.1661], ["Ga", 0.6667, 0.1667, 0.1661], ["Ga", 0.8333, 0.5, 0.1661], ["Ga", 0.0, 0.8333, 0.1661], ["Ga", 1.0, 0.3333, 0.1661], ["N", 0.0, 0.5, 0.1797], ["N", 0.1667, 0.8333, 0.1797], ["N", 0.0, 0.0, 0.1797], ["N", 0.1667, 0.3333, 0.1797], ["N", 0.3333, 0.6667, 0.1797], ["N", 0.3333, 0.1667, 0.1797], ["N", 0.5, 0.5, 0.1797], ["N", 0.6667, 0.8333, 0.1797], ["N", 0.5, 0.0, 0.1797], ["N", 0.6667, 0.3333, 0.1797], ["N", 0.8333, 0.6667, 0.1797], ["N", 0.8333, 0.1667, 0.1797], ["Ga", 0.0, 0.5, 0.2214], ["Ga", 0.1667, 0.8333, 0.2214], ["Ga", 0.0, 0.0, 0.2214], ["Ga", 0.1667, 0.3333, 0.2214], ["Ga", 0.3333, 0.6667, 0.2214], ["Ga", 0.3333, 0.1667, 0.2214], ["Ga", 0.5, 0.5, 0.2214], ["Ga", 0.6667, 0.8333, 0.2214], ["Ga", 0.5, 0.0, 0.2214], ["Ga", 0.6667, 0.3333, 0.2214], ["Ga", 0.8333, 0.6667, 0.2214], ["Ga", 0.8333, 0.1667, 0.2214], ["N", 0.1667, 0.6667, 0.2351], ["N", 0.3333, 1.0, 0.2351], ["N", 0.1667, 0.1667, 0.2351], ["N", 0.3333, 0.5, 0.2351], ["N", 0.5, 0.8333, 0.2351], ["N", 0.5, 0.3333, 0.2351], ["N", 0.6667, 0.6667, 0.2351], ["N", 0.8333, 1.0, 0.2351], ["N", 0.6667, 0.1667, 0.2351], ["N", 0.8333, 0.5, 0.2351], ["N", 0.0, 0.8333, 0.2351], ["N", 1.0, 0.3333, 0.2351], ["H", 0.3333, 1.0, 0.2568], ["H", 0.1667, 0.1667, 0.2568], ["H", 0.3333, 0.5, 0.2568], ["H", 0.5, 0.8333, 0.2568], ["H", 0.6667, 0.6667, 0.2568], ["H", 0.6667, 0.1667, 0.2568], ["H", 0.8333, 0.5, 0.2568], ["H", 0.0, 0.8333, 0.2568], ["H", 1.0, 0.3333, 0.2568], ["O", 0.8579, 0.2104, 0.9635], ["La", 0.1289, 0.8597, 0.7637], ["B", 0.3705, 0.8731, 0.8408], ["B", 0.0654, 0.4051, 0.6481], ["O", 0.5815, 0.6055, 0.7746], ["B", 0.0369, 0.5319, 0.7712], ["B", 0.1872, 0.7952, 0.7071], ["O", 0.9614, 0.5988, 0.7582], ["O", 0.0997, 0.4833, 0.751], ["B", 0.2192, 0.9075, 0.6607], ["B", 0.5643, 0.9643, 0.8774], ["B", 0.1817, 0.637, 0.8149], ["O", 0.6358, 0.1054, 0.8776], ["B", 0.2875, 0.3846, 0.6517], ["O", 0.2652, 0.4868, 0.8737], ["B", 0.3171, 0.0374, 0.8162], ["B", 0.1005, 0.9496, 0.8927], ["O", 0.9994, 0.4631, 0.6356], ["O", 0.0196, 0.988, 0.9608], ["O", 0.0304, 0.831, 0.8163], ["O", 0.1121, 0.5818, 0.8845], ["O", 0.148, 0.8369, 0.6375], ["O", 0.7687, 0.4929, 0.9239], ["O", 0.0767, 0.2581, 0.7639], ["O", 0.5741, 0.8225, 0.7284], ["O", 0.3601, 0.2602, 0.921], ["B", 0.7756, 0.6048, 0.9389], ["La", 0.9356, 0.8323, 0.6727], ["O", 0.8009, 0.0234, 0.7162], ["O", 0.0622, 0.7864, 0.7103], ["B", 0.9751, 0.4873, 0.8796], ["B", 0.6753, 0.1644, 0.7721], ["O", 0.3456, 0.0362, 0.9218], ["O", 0.6866, 0.6483, 0.9295], ["O", 0.7043, 0.8728, 0.636], ["O", 0.7044, 0.0835, 0.7538], ["O", 0.9192, 0.3533, 0.8897], ["B", 0.8128, 0.128, 0.7337], ["B", 0.4522, 0.8412, 0.6489], ["O", 0.5945, 0.1828, 0.6823], ["O", 0.8258, 0.1254, 0.6351], ["O", 0.5007, 0.6896, 0.9283], ["O", 0.6008, 0.2171, 0.7585], ["O", 0.3645, 0.3029, 0.7367], ["O", 0.0247, 0.8714, 0.869], ["O", 0.2141, 0.0785, 0.8885], ["B", 0.2943, 0.1596, 0.7376], ["O", 0.8027, 0.6694, 0.6415], ["O", 0.1819, 0.9016, 0.9606], ["O", 0.894, 0.5313, 0.8662], ["O", 0.6067, 0.3949, 0.7289], ["O", 0.2629, 0.8477, 0.6813], ["B", 0.0685, 0.1337, 0.763], ["O", 0.1657, 0.3748, 0.7194], ["O", 0.6683, 0.3273, 0.8719], ["O", 0.1596, 0.0985, 0.7502], ["O", 0.4623, 0.339, 0.8424], ["B", 0.716, 0.7135, 0.7764], ["B", 0.4893, 0.4082, 0.7255], ["O", 0.4627, 0.9562, 0.6359], ["O", 0.5748, 0.8901, 0.8997], ["O", 0.3927, 0.7085, 0.636], ["O", 0.9125, 0.2761, 0.8283], ["O", 0.362, 0.1606, 0.6343], ["O", 0.0688, 0.2603, 0.8809], ["O", 0.8636, 0.6616, 0.9615], ["B", 0.0559, 0.3413, 0.7417], ["O", 0.9533, 0.0022, 0.6369], ["O", 0.5317, 0.565, 0.8239], ["O", 0.0519, 0.8907, 0.9184], ["O", 0.4209, 0.4544, 0.6371], ["La", 0.3564, 0.5982, 0.7439], ["B", 0.0333, 0.854, 0.8421], ["B", 0.4848, 0.5735, 0.7976], ["B", 0.3495, 0.0208, 0.9512], ["O", 0.4073, 0.3953, 0.9642], ["O", 0.725, 0.4526, 0.7729], ["B", 0.7013, 0.8779, 0.7157], ["La", 0.487, 0.9887, 0.7139], ["B", 0.2382, 0.5859, 0.8848], ["O", 0.3589, 0.1569, 0.9649], ["O", 0.0267, 0.2996, 0.9278], ["O", 0.9128, 0.262, 0.7321], ["O", 0.4956, 0.5228, 0.7145], ["B", 0.0046, 0.3039, 0.8998], ["O", 0.3414, 0.9806, 0.8404], ["O", 0.8274, 0.7014, 0.7668], ["O", 0.6499, 0.3435, 0.9624], ["O", 0.2928, 0.4679, 0.6769], ["O", 0.2634, 0.7788, 0.7285], ["O", 0.6935, 0.5285, 0.8491], ["O", 0.4345, 0.9776, 0.9631], ["B", 0.9677, 0.3237, 0.9515], ["O", 0.4875, 0.8909, 0.8541], ["O", 0.2079, 0.022, 0.6701], ["B", 0.5607, 0.4758, 0.8387], ["B", 0.1655, 0.4006, 0.6914], ["O", 0.2382, 0.2451, 0.6621], ["B", 0.8349, 0.5796, 0.7655], ["O", 0.3322, 0.0677, 0.7297], ["B", 0.1873, 0.348, 0.8662], ["O", 0.0333, 0.4567, 0.9626], ["O", 0.7063, 0.1761, 0.7999], ["B", 0.8151, 0.1669, 0.8127], ["O", 0.3418, 0.7032, 0.897], ["B", 0.3226, 0.2571, 0.8363], ["B", 0.4731, 0.7585, 0.9077], ["O", 0.3607, 0.5554, 0.7906], ["B", 0.9869, 0.4034, 0.815], ["O", 0.6835, 0.8171, 0.9614], ["B", 0.8415, 0.9684, 0.7908], ["O", 0.5008, 0.8453, 0.6759], ["La", 0.5434, 0.654, 0.6698], ["O", 0.0491, 0.3746, 0.6767], ["O", 0.7437, 0.8031, 0.6993], ["O", 0.1536, 0.6543, 0.7872], ["B", 0.6283, 0.2446, 0.6589], ["O", 0.7359, 0.8335, 0.7887], ["O", 0.2254, 0.2897, 0.845], ["B", 0.3841, 0.2798, 0.9497], ["O", 0.8263, 0.0507, 0.8102], ["B", 0.7506, 0.4596, 0.8632], ["B", 0.6965, 0.3602, 0.935], ["B", 0.6644, 0.2286, 0.8899], ["B", 0.3119, 0.1279, 0.91], ["B", 0.0791, 0.9253, 0.947], ["O", 0.1662, 0.3801, 0.6339], ["O", 0.6635, 0.244, 0.9189], ["O", 0.6701, 0.3214, 0.637], ["B", 0.6425, 0.3546, 0.7534], ["O", 0.1026, 0.5086, 0.8282], ["O", 0.9441, 0.4215, 0.7894], ["O", 0.318, 0.9894, 0.7901], ["O", 0.959, 0.0111, 0.7745], ["B", 0.8258, 0.0032, 0.637], ["B", 0.6286, 0.7236, 0.94], ["O", 0.2791, 0.1388, 0.8205], ["O", 0.2806, 0.7424, 0.8307], ["B", 0.2715, 0.148, 0.6547]]}, "structure_after_r2scan": {"lattice_angstrom": [[9.567, 5.524, 0.0], [-9.567, 5.524, 0.0], [0.0, 0.0, 46.913]], "sites_fractional": [["Ga", 0.0009, 0.5003, 0.5983], ["Ga", 0.1673, 0.8369, 0.5986], ["Ga", 0.9986, 0.0019, 0.5976], ["Ga", 0.1646, 0.3398, 0.5956], ["Ga", 0.341, 0.6747, 0.5987], ["Ga", 0.3384, 0.1692, 0.5963], ["Ga", 0.4894, 0.4949, 0.5986], ["Ga", 0.6683, 0.8368, 0.5964], ["Ga", 0.4969, 0.9981, 0.5979], ["Ga", 0.668, 0.3354, 0.5972], ["Ga", 0.8282, 0.6672, 0.6025], ["Ga", 0.8316, 0.166, 0.5969], ["N", 0.1694, 0.67, 0.5858], ["N", 0.3318, 0.9996, 0.5835], ["N", 0.1681, 0.1707, 0.5854], ["N", 0.3319, 0.5053, 0.5832], ["N", 0.504, 0.8376, 0.5829], ["N", 0.5033, 0.3378, 0.5838], ["N", 0.6608, 0.6632, 0.586], ["N", 0.835, 0.0013, 0.5822], ["N", 0.6642, 0.1667, 0.5847], ["N", 0.8354, 0.505, 0.5857], ["N", 0.9974, 0.833, 0.5858], ["N", 0.996, 0.3326, 0.5832], ["Ga", 0.1677, 0.6673, 0.5436], ["Ga", 0.3331, 0.9992, 0.5425], ["Ga", 0.1664, 0.1668, 0.543], ["Ga", 0.3341, 0.5018, 0.5424], ["Ga", 0.5007, 0.8339, 0.5423], ["Ga", 0.501, 0.3347, 0.5425], ["Ga", 0.6662, 0.6659, 0.5438], ["Ga", 0.8335, 0.0001, 0.5419], ["Ga", 0.666, 0.1661, 0.5429], ["Ga", 0.8341, 0.5018, 0.5437], ["Ga", 0.999, 0.8325, 0.5437], ["Ga", 0.999, 0.3331, 0.5422], ["N", 0.0, 0.5, 0.5291], ["N", 0.1667, 0.8333, 0.5291], ["N", 0.0, 0.0, 0.5291], ["N", 0.1667, 0.3333, 0.5291], ["N", 0.3333, 0.6667, 0.5291], ["N", 0.3333, 0.1667, 0.5291], ["N", 0.5, 0.5, 0.5291], ["N", 0.6667, 0.8333, 0.5291], ["N", 0.5, 0.0, 0.5291], ["N", 0.6667, 0.3333, 0.5291], ["N", 0.8333, 0.6667, 0.5291], ["N", 0.8333, 0.1667, 0.5291], ["Ga", 0.0, 0.5, 0.4874], ["Ga", 0.1667, 0.8333, 0.4874], ["Ga", 0.0, 0.0, 0.4874], ["Ga", 0.1667, 0.3333, 0.4874], ["Ga", 0.3333, 0.6667, 0.4874], ["Ga", 0.3333, 0.1667, 0.4874], ["Ga", 0.5, 0.5, 0.4874], ["Ga", 0.6667, 0.8333, 0.4874], ["Ga", 0.5, 0.0, 0.4874], ["Ga", 0.6667, 0.3333, 0.4874], ["Ga", 0.8333, 0.6667, 0.4874], ["Ga", 0.8333, 0.1667, 0.4874], ["N", 0.1667, 0.6667, 0.4737], ["N", 0.3333, 1.0, 0.4737], ["N", 0.1667, 0.1667, 0.4737], ["N", 0.3333, 0.5, 0.4737], ["N", 0.5, 0.8333, 0.4737], ["N", 0.5, 0.3333, 0.4737], ["N", 0.6667, 0.6667, 0.4737], ["N", 0.8333, 1.0, 0.4737], ["N", 0.6667, 0.1667, 0.4737], ["N", 0.8333, 0.5, 0.4737], ["N", 0.0, 0.8333, 0.4737], ["N", 1.0, 0.3333, 0.4737], ["Ga", 0.1667, 0.6667, 0.432], ["Ga", 0.3333, 1.0, 0.432], ["Ga", 0.1667, 0.1667, 0.432], ["Ga", 0.3333, 0.5, 0.432], ["Ga", 0.5, 0.8333, 0.432], ["Ga", 0.5, 0.3333, 0.432], ["Ga", 0.6667, 0.6667, 0.432], ["Ga", 0.8333, 1.0, 0.432], ["Ga", 0.6667, 0.1667, 0.432], ["Ga", 0.8333, 0.5, 0.432], ["Ga", 0.0, 0.8333, 0.432], ["Ga", 1.0, 0.3333, 0.432], ["N", 0.0, 0.5, 0.4184], ["N", 0.1667, 0.8333, 0.4184], ["N", 0.0, 0.0, 0.4184], ["N", 0.1667, 0.3333, 0.4184], ["N", 0.3333, 0.6667, 0.4184], ["N", 0.3333, 0.1667, 0.4184], ["N", 0.5, 0.5, 0.4184], ["N", 0.6667, 0.8333, 0.4184], ["N", 0.5, 0.0, 0.4184], ["N", 0.6667, 0.3333, 0.4184], ["N", 0.8333, 0.6667, 0.4184], ["N", 0.8333, 0.1667, 0.4184], ["Ga", 0.0, 0.5, 0.3766], ["Ga", 0.1667, 0.8333, 0.3766], ["Ga", 0.0, 0.0, 0.3766], ["Ga", 0.1667, 0.3333, 0.3766], ["Ga", 0.3333, 0.6667, 0.3766], ["Ga", 0.3333, 0.1667, 0.3766], ["Ga", 0.5, 0.5, 0.3766], ["Ga", 0.6667, 0.8333, 0.3766], ["Ga", 0.5, 0.0, 0.3766], ["Ga", 0.6667, 0.3333, 0.3766], ["Ga", 0.8333, 0.6667, 0.3766], ["Ga", 0.8333, 0.1667, 0.3766], ["N", 0.1667, 0.6667, 0.363], ["N", 0.3333, 1.0, 0.363], ["N", 0.1667, 0.1667, 0.363], ["N", 0.3333, 0.5, 0.363], ["N", 0.5, 0.8333, 0.363], ["N", 0.5, 0.3333, 0.363], ["N", 0.6667, 0.6667, 0.363], ["N", 0.8333, 1.0, 0.363], ["N", 0.6667, 0.1667, 0.363], ["N", 0.8333, 0.5, 0.363], ["N", 0.0, 0.8333, 0.363], ["N", 1.0, 0.3333, 0.363], ["H", 0.3333, 1.0, 0.3412], ["H", 0.1667, 0.1667, 0.3412], ["H", 0.3333, 0.5, 0.3412], ["H", 0.5, 0.8333, 0.3412], ["H", 0.6667, 0.6667, 0.3412], ["H", 0.6667, 0.1667, 0.3412], ["H", 0.8333, 0.5, 0.3412], ["H", 0.0, 0.8333, 0.3412], ["H", 1.0, 0.3333, 0.3412], ["Ga", 0.9977, 0.4926, 0.9978], ["Ga", 0.1663, 0.8416, 0.9988], ["Ga", 0.9981, 0.996, 0.9988], ["Ga", 0.1651, 0.3324, 0.0059], ["Ga", 0.3332, 0.6694, 0.005], ["Ga", 0.3372, 0.1654, 0.0036], ["Ga", 0.4941, 0.4844, 0.9985], ["Ga", 0.6702, 0.8294, 0.999], ["Ga", 0.4951, 0.0004, 0.9991], ["Ga", 0.6681, 0.3313, 0.999], ["Ga", 0.8348, 0.6637, 0.9994], ["Ga", 0.8327, 0.1654, 0.0005], ["N", 0.1643, 0.6686, 0.0112], ["N", 0.3303, 0.9968, 0.0159], ["N", 0.167, 0.1661, 0.0136], ["N", 0.3341, 0.5016, 0.0133], ["N", 0.5029, 0.8342, 0.0125], ["N", 0.5038, 0.3307, 0.0154], ["N", 0.6609, 0.6557, 0.0123], ["N", 0.8341, 0.9982, 0.0133], ["N", 0.664, 0.1629, 0.0132], ["N", 0.8363, 0.4967, 0.0132], ["N", 0.9984, 0.8317, 0.0141], ["N", 0.0006, 0.3318, 0.0158], ["Ga", 0.164, 0.6671, 0.0548], ["Ga", 0.333, 0.9989, 0.0562], ["Ga", 0.166, 0.1647, 0.0559], ["Ga", 0.335, 0.5003, 0.0563], ["Ga", 0.5026, 0.8358, 0.0552], ["Ga", 0.5019, 0.3337, 0.0559], ["Ga", 0.6663, 0.6647, 0.0543], ["Ga", 0.834, 0.0001, 0.0548], ["Ga", 0.6659, 0.1668, 0.0547], ["Ga", 0.8334, 0.4993, 0.0546], ["Ga", 0.9997, 0.833, 0.0551], ["Ga", 0.9986, 0.3332, 0.0564], ["N", 0.0, 0.5, 0.069], ["N", 0.1667, 0.8333, 0.069], ["N", 0.0, 0.0, 0.069], ["N", 0.1667, 0.3333, 0.069], ["N", 0.3333, 0.6667, 0.069], ["N", 0.3333, 0.1667, 0.069], ["N", 0.5, 0.5, 0.069], ["N", 0.6667, 0.8333, 0.069], ["N", 0.5, 0.0, 0.069], ["N", 0.6667, 0.3333, 0.069], ["N", 0.8333, 0.6667, 0.069], ["N", 0.8333, 0.1667, 0.069], ["Ga", 0.0, 0.5, 0.1107], ["Ga", 0.1667, 0.8333, 0.1107], ["Ga", 0.0, 0.0, 0.1107], ["Ga", 0.1667, 0.3333, 0.1107], ["Ga", 0.3333, 0.6667, 0.1107], ["Ga", 0.3333, 0.1667, 0.1107], ["Ga", 0.5, 0.5, 0.1107], ["Ga", 0.6667, 0.8333, 0.1107], ["Ga", 0.5, 0.0, 0.1107], ["Ga", 0.6667, 0.3333, 0.1107], ["Ga", 0.8333, 0.6667, 0.1107], ["Ga", 0.8333, 0.1667, 0.1107], ["N", 0.1667, 0.6667, 0.1244], ["N", 0.3333, 1.0, 0.1244], ["N", 0.1667, 0.1667, 0.1244], ["N", 0.3333, 0.5, 0.1244], ["N", 0.5, 0.8333, 0.1244], ["N", 0.5, 0.3333, 0.1244], ["N", 0.6667, 0.6667, 0.1244], ["N", 0.8333, 1.0, 0.1244], ["N", 0.6667, 0.1667, 0.1244], ["N", 0.8333, 0.5, 0.1244], ["N", 0.0, 0.8333, 0.1244], ["N", 1.0, 0.3333, 0.1244], ["Ga", 0.1667, 0.6667, 0.1661], ["Ga", 0.3333, 1.0, 0.1661], ["Ga", 0.1667, 0.1667, 0.1661], ["Ga", 0.3333, 0.5, 0.1661], ["Ga", 0.5, 0.8333, 0.1661], ["Ga", 0.5, 0.3333, 0.1661], ["Ga", 0.6667, 0.6667, 0.1661], ["Ga", 0.8333, 1.0, 0.1661], ["Ga", 0.6667, 0.1667, 0.1661], ["Ga", 0.8333, 0.5, 0.1661], ["Ga", 0.0, 0.8333, 0.1661], ["Ga", 1.0, 0.3333, 0.1661], ["N", 0.0, 0.5, 0.1797], ["N", 0.1667, 0.8333, 0.1797], ["N", 0.0, 0.0, 0.1797], ["N", 0.1667, 0.3333, 0.1797], ["N", 0.3333, 0.6667, 0.1797], ["N", 0.3333, 0.1667, 0.1797], ["N", 0.5, 0.5, 0.1797], ["N", 0.6667, 0.8333, 0.1797], ["N", 0.5, 0.0, 0.1797], ["N", 0.6667, 0.3333, 0.1797], ["N", 0.8333, 0.6667, 0.1797], ["N", 0.8333, 0.1667, 0.1797], ["Ga", 0.0, 0.5, 0.2214], ["Ga", 0.1667, 0.8333, 0.2214], ["Ga", 0.0, 0.0, 0.2214], ["Ga", 0.1667, 0.3333, 0.2214], ["Ga", 0.3333, 0.6667, 0.2214], ["Ga", 0.3333, 0.1667, 0.2214], ["Ga", 0.5, 0.5, 0.2214], ["Ga", 0.6667, 0.8333, 0.2214], ["Ga", 0.5, 0.0, 0.2214], ["Ga", 0.6667, 0.3333, 0.2214], ["Ga", 0.8333, 0.6667, 0.2214], ["Ga", 0.8333, 0.1667, 0.2214], ["N", 0.1667, 0.6667, 0.2351], ["N", 0.3333, 1.0, 0.2351], ["N", 0.1667, 0.1667, 0.2351], ["N", 0.3333, 0.5, 0.2351], ["N", 0.5, 0.8333, 0.2351], ["N", 0.5, 0.3333, 0.2351], ["N", 0.6667, 0.6667, 0.2351], ["N", 0.8333, 1.0, 0.2351], ["N", 0.6667, 0.1667, 0.2351], ["N", 0.8333, 0.5, 0.2351], ["N", 0.0, 0.8333, 0.2351], ["N", 1.0, 0.3333, 0.2351], ["H", 0.3333, 1.0, 0.2568], ["H", 0.1667, 0.1667, 0.2568], ["H", 0.3333, 0.5, 0.2568], ["H", 0.5, 0.8333, 0.2568], ["H", 0.6667, 0.6667, 0.2568], ["H", 0.6667, 0.1667, 0.2568], ["H", 0.8333, 0.5, 0.2568], ["H", 0.0, 0.8333, 0.2568], ["H", 1.0, 0.3333, 0.2568], ["O", 0.8583, 0.2013, 0.9633], ["La", 0.1621, 0.8918, 0.7653], ["B", 0.4089, 0.907, 0.841], ["B", 0.0792, 0.4184, 0.6491], ["O", 0.6196, 0.6349, 0.7787], ["B", 0.0721, 0.5632, 0.7717], ["B", 0.2144, 0.823, 0.708], ["O", 0.9977, 0.6326, 0.7594], ["O", 0.1265, 0.5099, 0.7505], ["B", 0.2354, 0.9222, 0.6608], ["B", 0.6082, 0.0057, 0.8755], ["B", 0.2231, 0.6702, 0.8147], ["O", 0.6823, 0.1473, 0.8736], ["B", 0.3022, 0.3984, 0.6519], ["O", 0.3125, 0.5475, 0.8753], ["B", 0.3428, 0.0703, 0.8201], ["B", 0.1063, 0.959, 0.8929], ["O", 0.0076, 0.4702, 0.6363], ["O", 0.0264, 0.9942, 0.9608], ["O", 0.0577, 0.8432, 0.8173], ["O", 0.1512, 0.6341, 0.8842], ["O", 0.1611, 0.8458, 0.6381], ["O", 0.7871, 0.507, 0.9246], ["O", 0.1073, 0.2889, 0.7658], ["O", 0.5992, 0.8464, 0.7284], ["O", 0.3768, 0.2713, 0.9206], ["B", 0.7927, 0.6189, 0.9389], ["La", 0.95, 0.8322, 0.6733], ["O", 0.8274, 0.0447, 0.7166], ["O", 0.0888, 0.8124, 0.7114], ["B", 0.0159, 0.5349, 0.8796], ["B", 0.7129, 0.1941, 0.7721], ["O", 0.3522, 0.0432, 0.9215], ["O", 0.7084, 0.6658, 0.9283], ["O", 0.7087, 0.8774, 0.6355], ["O", 0.7372, 0.1042, 0.7556], ["O", 0.9628, 0.4033, 0.8905], ["B", 0.8421, 0.148, 0.7349], ["B", 0.462, 0.851, 0.6493], ["O", 0.6323, 0.2032, 0.6825], ["O", 0.8359, 0.1302, 0.6351], ["O", 0.5365, 0.7274, 0.9252], ["O", 0.6434, 0.2471, 0.7566], ["O", 0.4004, 0.3354, 0.7412], ["O", 0.0313, 0.8841, 0.8691], ["O", 0.2185, 0.0897, 0.8895], ["B", 0.3279, 0.192, 0.7405], ["O", 0.8128, 0.6758, 0.6412], ["O", 0.1879, 0.9072, 0.9607], ["O", 0.932, 0.5742, 0.8657], ["O", 0.6376, 0.4238, 0.7285], ["O", 0.285, 0.8699, 0.6816], ["B", 0.1009, 0.165, 0.7654], ["O", 0.1914, 0.3953, 0.7202], ["O", 0.709, 0.3681, 0.872], ["O", 0.1917, 0.1303, 0.7523], ["O", 0.5058, 0.3703, 0.8391], ["B", 0.7529, 0.7438, 0.78], ["B", 0.52, 0.4381, 0.7279], ["O", 0.473, 0.9664, 0.6362], ["O", 0.6164, 0.9376, 0.8992], ["O", 0.4006, 0.7181, 0.6363], ["O", 0.9468, 0.3125, 0.8297], ["O", 0.3723, 0.1704, 0.634], ["O", 0.1209, 0.3189, 0.8821], ["O", 0.8775, 0.6742, 0.9621], ["B", 0.0838, 0.366, 0.7426], ["O", 0.9581, 0.0016, 0.637], ["O", 0.5562, 0.5999, 0.8275], ["O", 0.0588, 0.8973, 0.9186], ["O", 0.4346, 0.4681, 0.6369], ["La", 0.3822, 0.6284, 0.7455], ["B", 0.0483, 0.8637, 0.8428], ["B", 0.5207, 0.6151, 0.8005], ["B", 0.355, 0.0261, 0.9507], ["O", 0.4143, 0.4024, 0.9639], ["O", 0.7601, 0.4818, 0.772], ["B", 0.7264, 0.9002, 0.7157], ["La", 0.5163, 0.0144, 0.7145], ["B", 0.2789, 0.6424, 0.8858], ["O", 0.3633, 0.1625, 0.9646], ["O", 0.0213, 0.2941, 0.9269], ["O", 0.941, 0.2826, 0.733], ["O", 0.5199, 0.5491, 0.7164], ["B", 0.0372, 0.341, 0.8998], ["O", 0.3744, 0.0106, 0.8429], ["O", 0.8624, 0.7329, 0.7684], ["O", 0.655, 0.3489, 0.9612], ["O", 0.3116, 0.4813, 0.677], ["O", 0.294, 0.8108, 0.7292], ["O", 0.7304, 0.567, 0.8486], ["O", 0.441, 0.9835, 0.9625], ["B", 0.9635, 0.3167, 0.9507], ["O", 0.5307, 0.9274, 0.8527], ["O", 0.2179, 0.0338, 0.6696], ["B", 0.596, 0.5113, 0.8387], ["B", 0.1865, 0.4183, 0.6923], ["O", 0.2502, 0.2577, 0.6615], ["B", 0.8698, 0.611, 0.7663], ["O", 0.3645, 0.1008, 0.7309], ["B", 0.2395, 0.4084, 0.8677], ["O", 0.0248, 0.4508, 0.9618], ["O", 0.7441, 0.2147, 0.8], ["B", 0.8491, 0.2031, 0.8139], ["O", 0.3778, 0.7622, 0.8984], ["B", 0.3619, 0.2962, 0.8381], ["B", 0.5112, 0.808, 0.9072], ["O", 0.4031, 0.6093, 0.7922], ["B", 0.0237, 0.4385, 0.8161], ["O", 0.7034, 0.8265, 0.9621], ["B", 0.8758, 0.0003, 0.7939], ["O", 0.5134, 0.8566, 0.6761], ["La", 0.5586, 0.6687, 0.6706], ["O", 0.0692, 0.3939, 0.6779], ["O", 0.7654, 0.8249, 0.6985], ["O", 0.1945, 0.6846, 0.7867], ["B", 0.6561, 0.2624, 0.6589], ["O", 0.774, 0.8629, 0.7931], ["O", 0.2846, 0.3527, 0.8475], ["B", 0.3938, 0.2874, 0.9494], ["O", 0.8578, 0.0853, 0.8119], ["B", 0.7888, 0.4996, 0.8627], ["B", 0.7121, 0.3726, 0.9344], ["B", 0.7007, 0.2624, 0.8881], ["B", 0.3202, 0.1367, 0.91], ["B", 0.0843, 0.9298, 0.947], ["O", 0.1785, 0.3936, 0.6342], ["O", 0.6876, 0.2623, 0.9173], ["O", 0.6837, 0.3349, 0.6365], ["B", 0.6789, 0.3838, 0.7525], ["O", 0.1421, 0.5438, 0.8287], ["O", 0.9812, 0.4562, 0.7905], ["O", 0.3434, 0.0305, 0.7932], ["O", 0.9923, 0.0427, 0.7773], ["B", 0.8324, 0.006, 0.6373], ["B", 0.6539, 0.7447, 0.9387], ["O", 0.2986, 0.165, 0.827], ["O", 0.3221, 0.779, 0.8297], ["B", 0.2824, 0.1596, 0.6545]]}, "definitions": "The barrier for holes is the channel's valence edge less the insulator's, and that for electrons is the insulator's conduction edge less the channel's. By our own rule, the glass's valence edge passes over one filled level for every 20 anions, which in oxides usually puts it 0.2 to 0.7 eV under the highest, and with nitrogen can put it further. Its conduction edge passes over up to as many empty levels that are spread over fewer than ten atoms.", "run_times": ["r²SCAN and HSE06 on the channel's crystal (4 atoms): 11 s on 16 vCPUs (Intel Xeon).", "melt, quench and vibrations of the glass with PET-MAD, 6 runs (125 atoms): 1,026 to 1,188 s each on 4 vCPUs (Intel Xeon).", "r²SCAN relaxation of the glass in the DFT code, 6 runs (125 atoms): 302 to 1,343 s each on 16 vCPUs (AMD EPYC, Intel Xeon).", "levels of the glass in the DFT code, once with HSE06 and twice with dielectric-dependent PBE0, 6 runs (125 atoms): 295 to 780 s each on 16 vCPUs (Intel Xeon).", "melt and quench of the insulator on the channel with PET-MAD, 10 runs (307 atoms): 1,076 to 1,894 s each on 16 vCPUs (AMD EPYC, Intel Xeon).", "r²SCAN relaxation of the stack in the DFT code, 10 runs (397 atoms): 549 to 1,030 s each on 16 vCPUs (Intel Xeon)."]}